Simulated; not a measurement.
{"step": "NCCN* → 2 CN*", "face": "Rh(111)", "about": "Part of a survey of atoms and small clusters of C, B, Si and P, some with N or O, which a precursor or co-reactant might leave in the thermal atomic layer deposition of Rh on itself. The slab was cut from the crystal at rev-vdW-DF2's lattice (a = 3.811 Å), and is 6.6 Å thick, with its lowest 50% of atoms held. In rev-vdW-DF2's tests of this slab with Cl, CO and an adatom, a finer k-mesh than the energies' moved an energy of adsorption by up to 0.01 eV (0.6%), a wider cell (where the site was the same) by 0.04 eV (2.1%), and more held layers by 0.06 eV (3.0%), where the percentages are of those energies' mean size. The clean slab has no moment in rev-vdW-DF2, but r²SCAN+rVV10 has a magnetic state that is 3 meV an atom lower, which isn't used.", "method": "Plane-wave PAW DFT in our DFT code. rev-vdW-DF2 made the structures and vibrations, from starts that learned potentials proposed, and r²SCAN+rVV10, optB88-vdW and RPBE are single points on those structures. optB88-vdW is close kin to rev-vdW-DF2, so their agreement shows little, and RPBE has no dispersion, so it binds large fragments too weakly. A star marks what is adsorbed. Each fragment is alone in its cell on a clean face, where a film that grows is crowded and rough. Energies are electronic, with no zero-point energy unless they say so. The slab is Rh64, with its lowest 32 atoms held, in a cell of 1.01 nm² by 22.5 Å, with a dipole correction. Its k-mesh is 2×2 shifted for structures and 3×3 shifted for energies, which are extrapolated from a Gaussian smearing of 0.2 eV. Each energy had a search for lower electronic states. rev-vdW-DF2's also tested for a magnet, and the other methods have spin only where it found one. Wavenumbers are with the slab held still, so by the reduced mass the stretch of a bond to one of its atoms is too low, by up to about half where that atom is much the lighter. Reactants and products are each at their lowest found, and apart, from runs that aren't among those timed here. Atoms count as bonded within 1.22 times the sum of their covalent radii plus 0.1 Å, and hollows of different stacking aren't told apart.", "search": "The learned potential PET-MAD began 18 scans and 40 guesses with the bonds half made, and refined the lowest, which it also tried at 24 other places. Another learned potential climbed from 32 copies of the lowest tops. DFT tried 4 of the lowest paths, and a lower one may exist. Moves between sites and conformers are taken to be faster than the step. One calculator jumped between all these structures, which is the likely cause of any warning on its trajectory's energy.", "known_errors": ["Against 15 barriers of small molecules on Ru, Rh, Ir and NiAl, derived from measurements (three are those of functionals that match molecular beams, one of them RPBE), the mean absolute error was 0.41 eV (46% of the mean size) in rev-vdW-DF2, 0.50 (55%) in r²SCAN+rVV10, 0.35 (39%) in optB88-vdW and 0.16 (18%) in RPBE. On average rev-vdW-DF2 put the 7 from the gas 0.56 eV (77%) too low, the 5 splittings on the surface 0.29 eV (31%) too low and the 3 recombinations 0.28 eV (22%) too high. In rev-vdW-DF2, 29 differences between them of over 0.2 eV (0.87 on average) were 58% off, and 86% had the right sign. So rev-vdW-DF2 missed our pass mark (0.2 eV and 25%, with differences under 50% off and 85% right in sign). RPBE met it. Trends between faces are barely tested. No measured case had a halogen, a precursor or a large ligand, or was on Mo or a silicide.", "No measured case had B, Si, P, a bare cluster or a C–C scission, and the error in an energy of formation grows with each atom.", "A random 162 steps were searched again on PET-MAD alone, about three times as hard and from another seed. In rev-vdW-DF2 its top was over 0.1 eV lower (about 14% of a typical barrier) in 24, and that much higher in 11. Only 10 of the lower ones were converged saddles that lead to the products, and those were at most 0.5 eV lower.", "As a test of the program alone, VASP made r²SCAN+rVV10 single points on the same structures for 1099 steps of smaller fragments without spin. Its barriers differed from our DFT code's by a mean 0.004 eV (0.6% of their mean size), and by at most 0.03."], "outcome": "The top is a saddle that was converged on DFT's forces, with a negative curvature along its mode. DFT relaxations from its two sides gave the structures before and after it. Those could stop at 0.05 eV/Å, so either may be a shelf and no true minimum.", "top_above_the_reactants_eV": {"rev-vdW-DF2": 0.71, "r²SCAN+rVV10": 0.63, "optB88-vdW": 0.78, "RPBE": 1.05, "range": "0.42 eV, 53% of their mean size (0.15 eV without RPBE)"}, "reaction_energy_eV": {"rev-vdW-DF2": -0.64, "r²SCAN+rVV10": -0.94, "optB88-vdW": -0.57, "RPBE": -0.34, "range": "0.60 eV, 96% of their mean size (0.37 eV without RPBE)", "signs": "agree"}, "rates": {"about": "By transition-state theory, at kT/h over the highest in free energy of the top and the two sides, with no tunnelling, diffusion or count of equivalent paths. Where two fragments meet, a constant is per site, and is to be multiplied by both coverages. The adsorbate's atoms vibrate harmonically on a rigid slab, with imaginary modes and those under 50 cm⁻¹ raised to that, which understates the entropy of what is loosely bound.", "°C": [200, 300, 400], "forward": {"rev-vdW-DF2_zero_point_change_to_the_top_eV": -0.1, "rev-vdW-DF2_prefactor_over_the_top_at_300_°C_per_s": "3.6e+12", "log10_rate_constant_per_s": {"rev-vdW-DF2": [6.0, 7.2, 8.0], "r²SCAN+rVV10": [6.8, 7.9, 8.6], "optB88-vdW": [5.2, 6.5, 7.5], "RPBE": [2.3, 4.1, 5.4], "range": [4.5, 3.8, 3.2], "range_without_RPBE": [1.6, 1.4, 1.1]}}, "backward": {"rev-vdW-DF2_zero_point_change_to_the_top_eV": -0.03, "rev-vdW-DF2_prefactor_over_the_top_at_300_°C_per_s": "2.9e+12", "log10_rate_constant_per_s": {"rev-vdW-DF2": [-1.6, 0.9, 2.6], "r²SCAN+rVV10": [-3.9, -1.1, 0.9], "optB88-vdW": [-1.7, 0.8, 2.5], "RPBE": [-2.1, 0.5, 2.3], "range": [2.3, 2.0, 1.7], "range_without_RPBE": [2.3, 2.0, 1.7]}}}, "in_rev-vdW-DF2": {"apart": {"NCCN*": "N to 2 Rh; C to 2 Rh", "CN*": "C to 3 Rh; N to 2 Rh"}, "along_the_path": {"before": {"eV_against_the_top_on_the_structures_mesh": -0.57, "parting_C2–C3_Å": 1.44, "bonded": "N to 2 Rh (×2); C to 2 Rh (×2)"}, "top": {"eV_against_the_top_on_the_structures_mesh": 0.0, "parting_C2–C3_Å": 1.95, "bonded": "N to 2 Rh; C to 2 Rh; C to 3 Rh; N to 1 Rh"}, "after": {"eV_against_the_top_on_the_structures_mesh": -1.26, "parting_C2–C3_Å": 3.9, "bonded": "N to 2 Rh (×2); C to 3 Rh (×2)"}}, "at_the_top": {"bonds_to_the_slab_Å": {"N1–Rh(s)": [2.08, 2.34], "C2–Rh(s)": [2.01, 2.17], "C3–Rh(s)": [2.01, 2.17, 2.47], "N4–Rh(s)": [2.09]}, "own_bonds_Å": {"N1–C2": 1.26, "C3–N4": 1.24}, "bader_charge_e": -0.99, "bader_charges_e": {"N1": -1.03, "C2": 0.52, "C3": 0.55, "N4": -1.02}, "work_function_eV": {"clean": 5.43, "with_it": 5.85}, "d_band_centre_of_the_bonded_atoms_when_clean_eV": -1.77, "largest_move_of_a_slab_atom_Å": 0.16, "wavenumbers_cm-1": "469i 105 173 195 227 310 329 362 413 459 1406 1524", "structure_Å": "N1 0.00 0.00 1.79; C2 0.63 1.08 1.60; C3 2.57 1.03 1.54; N4 3.38 0.21 2.01; Rh(s) -1.21 -0.08 0.10; Rh(s) 1.52 -0.10 0.01; Rh(s) 0.19 2.34 0.09; Rh(s) 4.28 -0.09 0.15; Rh(s) 2.89 2.34 0.05"}}, "run_times": ["a search for a fragment's poses with the learned potential PET-MAD (68 atoms): 503 s on 16 vCPUs (Intel Xeon).", "a search for a step's saddles with the learned potential PET-MAD (68 atoms): 1,188 s on 16 vCPUs (Intel Xeon).", "rev-vdW-DF2 search for a saddle and its ends in our DFT code, with the learned potential PET-MAD choosing the steps, 2 runs (68 atoms): 727 to 1,876 s each on 16 vCPUs (AMD EPYC, Intel Xeon).", "rev-vdW-DF2 relaxation of a slab in our DFT code (64 atoms): 27 s on 16 vCPUs (AMD EPYC).", "rev-vdW-DF2 single point on a slab in our DFT code, with a search for lower electronic states, 3 runs (64 to 68 atoms): 21 to 271 s each on 16 vCPUs (AMD EPYC).", "r²SCAN+rVV10 single point on a slab in our DFT code, with a search for lower electronic states, 2 runs (64 to 68 atoms): 103 to 452 s each on 16 vCPUs (AMD EPYC, Intel Xeon).", "optB88-vdW single point on a slab in our DFT code, with a search for lower electronic states, 2 runs (64 to 68 atoms): 43 to 123 s each on 16 vCPUs (AMD EPYC, Intel Xeon).", "RPBE single point on a slab in our DFT code, with a search for lower electronic states, 2 runs (64 to 68 atoms): 26 to 45 s each on 16 vCPUs (AMD EPYC).", "searches for saddles and their ends with a learned potential, and not DFT (68 atoms): 18 s on one shared H100.", "rev-vdW-DF2 force constants of an adsorbate by finite differences in our DFT code (68 atoms): 466 s on 16 vCPUs (Intel Xeon)."]}